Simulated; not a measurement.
{"formula": "Sc4GaBiN", "space_group": "Cmcm", "property": "Bader charges", "method": {"name": "r²SCAN, with Bader's analysis of the density", "program": "our DFT code", "known_error": "In our tests on over 100 crystals, our DFT code's and VASP's mean charges of an element differed by 0.01 e in the median, and by about 0.3 e at most, in perchlorates, where our DFT code's match a calculation with all the electrons."}, "notes": ["Sites are numbered by element in the order of the structure's list, and are given only where an element's atoms differ by 0.05 e or more.", "A Bader charge is not an oxidation state: in a salt it's usually smaller, and in an alloy it also counts how the atoms share the space.", "Our own script averages the atoms' charges, and gives any maximum of the density on a bond between two like atoms of a non-metal or metalloid to those atoms.", "Electrons between the atoms, as in an electride, count as an atom's unless the density has a maximum there.", "The values leave out spin–orbit coupling."], "caution": "The crystal's structure or ground state is in some doubt; see the notes after the results.", "values": {"mean_charges_e": {"Sc": 1.5, "Ga": -2.12, "Bi": -1.85, "N": -2.02}, "charges_of_unlike_sites_e": {"Sc1": 1.54, "Sc2": 1.46, "Sc3": 1.49}, "mean_basin_volumes_Å3": {"Sc": 12.2, "Ga": 36.3, "Bi": 40.2, "N": 14.1}}, "structure": {"cell": {"a": 6.133, "b": 14.78, "c": 6.146}, "sites": [["Sc", "4c", 0, 0.088, 0.25], ["Sc", "4c", 0, 0.4004, 0.25], ["Sc", "8d", 0.25, 0.25, 0], ["Ga", "4c", 0, 0.8876, 0.25], ["Bi", "4c", 0, 0.6009, 0.25], ["N", "4c", 0, 0.2455, 0.25]], "relaxed_in": "r²SCAN", "starting_structure": "a calculated one from the Alexandria database"}, "ground_state": {"method": "r²SCAN", "program": "our DFT code", "energy_above_hull_meV_per_atom": 93, "magnetic_order": "ferromagnetic"}, "notes_on_the_results": {"notes": ["The remaining notes are on the crystal's structure and ground state.", "DFT often gives a metal weak moments that the real one lacks, so this one's may not be real."]}, "run_times": {"this_property": ["Our DFT code, r²SCAN single point with Bader charges (14 atoms, 320 k-points, spin-polarised): 47 s on 16 vCPUs (Intel Xeon)."]}}